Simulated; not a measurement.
{"formula": "NbNi4Rh", "space_group": "F-43m", "property": "electric field gradients and quadrupole couplings", "method": {"name": "r²SCAN", "program": "our DFT code", "known_error": "In our tests on 74 crystals, none a known magnet or with a U, 83 quadrupole couplings lay typically 10% from the measured ones, but small ones can be far off, and in four salts with nearly degenerate d orbitals Fe's Mössbauer splittings were mostly 1.6 to 3 times too large."}, "notes": ["The gradients are for atoms at rest. Vzz is the tensor's principal value of largest size. A coupling is the size of eQVzz/h, for the isotope's tabulated quadrupole moment Q (Stone, IAEA, INDC(NDS)-0833, 2021).", "The gradient at Ni is less sure than the known error says. In our repeats of gradients over 0.3 × 10²¹ V/m² that passed our other checks, our DFT code's and VASP's sizes differed by over a quarter at 17 of 48 sites of Ni and 12 of 44 of Ir, against 4% of all others.", "The gradients are those of the magnetic state, whose order, uneven filling of the orbitals or slight distortion can give a site a gradient or an asymmetry that the structure's symmetry forbids. Where it makes a site's atoms differ, the largest is given. An NQR line leaves out the hyperfine field of that order, which would split it."], "caution": "The crystal's structure or ground state is in some doubt; see the notes after the results.", "values": {"sites": {"Nb": {"Vzz_1e21_V_per_m2": 0.0}, "Ni": {"Vzz_1e21_V_per_m2": 0.15, "asymmetry": 0.0, "Vzz_axis": "along ⟨111⟩", "isotope": "61Ni", "quadrupole_coupling_size_MHz": 0.589, "highest_NQR_line_MHz": 0.295}, "Rh": {"Vzz_1e21_V_per_m2": 0.0}}}, "structure": {"cell": {"a": 6.609}, "sites": [["Nb", "4a", 0, 0, 0], ["Ni", "16e", 0.6241, 0.6241, 0.6241], ["Rh", "4c", 0.25, 0.25, 0.25]], "relaxed_in": "r²SCAN", "starting_structure": "a calculated one from the Open Quantum Materials Database"}, "ground_state": {"method": "r²SCAN", "program": "our DFT code", "energy_above_hull_meV_per_atom": 0, "magnetic_order": "ferromagnetic"}, "notes_on_the_results": {"notes": ["Among the atoms of Ni, Vzz lies along 4 different directions.", "By Löwdin's projections, Ni's d orbitals hold 8.79 electrons, and dxy + dx²−y² − (dxz + dyz)/2 − dz² is +0.06, with z along the axis of Vzz. These counts move charge from anions to cations, so they compare only between sites with like neighbours, and to about 0.03 electron. A positive imbalance makes Vzz more positive, but uneven p orbitals, which aren't counted, often outweigh it.", "The remaining notes are on the crystal's structure and ground state.", "DFT often gives a metal weak moments that the real one lacks, so this one's may not be real.", "The ground state leaves out spin–orbit coupling, which is strong on Rh, and can change or remove the moments, and with them the order and any gap."]}, "run_times": {"this_property": ["Our DFT code, r²SCAN single point with electric field gradients (6 atoms, 5,488 k-points, spin-polarised): 31 s on 16 vCPUs (AMD EPYC).", "Our DFT code, r²SCAN single point with electric field gradients (6 atoms, 14×14×14 k-mesh, spin-polarised): 90 s on 4 vCPUs (AMD EPYC).", "Our DFT code, r²SCAN single point (6 atoms, 12×12×12 k-mesh, spin-polarised): 71 s on 4 vCPUs (AMD EPYC).", "Together these used 19 vCPU-minutes."]}}